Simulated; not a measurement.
{"formula": "Cs2KTlO3", "space_group": "C2/m", "property": "electric field gradients and quadrupole couplings", "method": {"name": "r²SCAN+rVV10", "program": "dft", "known_error": "In our tests on 74 crystals, 83 quadrupole couplings of various elements lay typically 10% from the measured ones, and within 25% four times in five, though small ones can be far off."}, "notes": ["The gradients are for atoms at rest. Vzz is the tensor's principal value of largest size. A coupling is the size of eQVzz/h, for the isotope's tabulated quadrupole moment Q (Stone, IAEA, INDC(NDS)-0833, 2021). A site's number counts its element's sites in the structure's order.", "Spin–orbit coupling is left out, which can move the gradients at and beside Tl. In our tests it moved some heavy elements' by next to nothing, and Bi's in Bi₂Se₃ by over half.", "We haven't compared a gradient at Tl with measurement, so the known error doesn't cover it.", "The remaining notes are on the crystal's structure and ground state.", "The gap in r²SCAN+rVV10 is typically 20 to 30% too narrow, by our tests."], "caution": "Some of these results are doubtful; see the notes after them.", "values": {"sites": {"Cs1": {"Vzz_1e21_V_per_m2": -3.23, "asymmetry": 0.04, "isotope": "133Cs", "quadrupole_coupling_size_MHz": 0.268, "highest_NQR_line_MHz": 0.057}, "Cs2": {"Vzz_1e21_V_per_m2": -14.7, "asymmetry": 0.04, "isotope": "133Cs", "quadrupole_coupling_size_MHz": 1.22, "highest_NQR_line_MHz": 0.262}, "K": {"Vzz_1e21_V_per_m2": 3.03, "asymmetry": 0.78, "Vzz_axis": "along b", "isotope": "39K", "quadrupole_coupling_size_MHz": 4.42, "highest_NQR_line_MHz": 2.42}, "Tl": {"Vzz_1e21_V_per_m2": 30.9, "asymmetry": 0.29}, "O1": {"Vzz_1e21_V_per_m2": -7.12, "asymmetry": 0.88, "isotope": "17O", "quadrupole_coupling_size_MHz": 4.41, "highest_NQR_line_MHz": 1.19}, "O2": {"Vzz_1e21_V_per_m2": 11.6, "asymmetry": 0.07, "isotope": "17O", "quadrupole_coupling_size_MHz": 7.18, "highest_NQR_line_MHz": 2.15}}}, "structure": {"cell": {"a": 7.121, "b": 11.52, "c": 8.081, "beta": 101.56}, "sites": [["Cs", "4g", 0, 0.2132, 0], ["Cs", "4i", 0.1494, 0, 0.3551], ["K", "4h", 0, 0.2797, 0.5], ["Tl", "4i", 0.3636, 0, 0.8144], ["O", "4i", 0.3223, 0, 0.0802], ["O", "8j", 0.2439, 0.1525, 0.6892]], "relaxed_in": "r²SCAN+rVV10", "starting_structure": "a calculated one, made by putting other elements into a structure from the Materials Project or the Crystallography Open Database and relaxing it with the learned potential PET-OMat"}, "ground_state": {"method": "r²SCAN+rVV10", "program": "dft", "energy_above_hull_meV_per_atom": 23, "magnetic_order": "none"}, "notes_on_the_results": {"notes": ["Where the asymmetry is near 1, Vzz's sign and axis say little."]}, "run_times": {"this_property": ["r²SCAN+rVV10 single point with electric field gradients (14 atoms, 128 k-points): 12 s on 16 vCPUs (Intel Xeon)."]}}